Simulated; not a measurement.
{"formula": "CsF", "space_group": "Fm-3m", "property": "the band gap in LAK, TASK, mTASK or HLE17, semilocal stand-ins for a hybrid", "method": {"name": "a meta-GGA made for gaps, starting from the crystal as relaxed in r²SCAN", "program": "VASP 6.6.1", "settings": {"functional": "LAK"}, "run_in": "LAK", "in_general": "Each meta-GGA is self-consistent on the ground state's structure and magnetic order, without spin–orbit coupling. In our tests against measured gaps, mean errors for s–p semiconductors and wide-gap insulators were: TASK +0.1 and −0.5 eV, mTASK +0.4 and +0.5, LAK −0.2 and −2.4, HLE17 −0.3 and −1.7, and r²SCAN −0.6 and −2.5. All were low for oxides with empty d shells, and TASK averaged −0.7 in oxides and fluorides. VASP gives the levels, and our own scripts find the band edges. Any check in GPAW calls Libxc through a wrapper of our own for LAK and HLE17, and makes some of its PAW files afresh."}, "values": {"band_gap_in_LAK_in_eV": 5.95, "excess_of_the_least_direct_gap_over_the_band_gap_in_LAK_in_eV": 0.1}, "structure": {"cell": {"a": 6.012}, "sites": [["Cs", "4a", 0, 0, 0], ["F", "4b", 0.5, 0.5, 0.5]], "relaxed_in": "r²SCAN", "starting_structure": "a measured one from the Crystallography Open Database"}, "notes_on_the_results": {"notes": ["Band gap in LAK, by VASP, on the structure that r²SCAN gave: 5.95 eV, indirect, from X to Γ. The least direct gap is 6.05 eV, at X.", "Band gap in r²SCAN itself, by our DFT code in the ground state: 6.14 eV, indirect, from X to Γ."]}, "run_times": {"this_calculation": ["VASP, LAK ground state and band-edge search (2 atoms, 6×6×6 k-mesh): 36 s on 16 vCPUs (AMD EPYC)."]}}